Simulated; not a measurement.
{"formula": "Mg2Ru3Ga5", "space_group": "C2/c", "property": "Mössbauer parameters", "of": {"nucleus": "99Ru"}, "method": {"name": "r²SCAN", "program": "dft", "known_error": "In our tests its isomer shifts missed 11 measured ones by 0.06 mm/s on average, of a range of 1.9."}, "notes": ["The parameters are for atoms at rest. Velocities are for the γ ray of 89.4 keV. The coupling is eQVzz, for the excited level's tabulated quadrupole moment Q of +231 mb (Stone, IAEA, INDC(NDS)-0833, 2021). A site's number counts its element's sites in the structure's order.", "The isomer shift is against Ru metal, from the density at the nucleus by a straight line that is fitted to the measured shifts of 11 sites. Four of those are complex ions, which we calculated in salts of our own choice. We haven't compared this nucleus's calculated couplings with measured ones.", "Where the asymmetry is near 1, the signs and Vzz's axis say little."], "values": {"sites": {"Ru1": {"isomer_shift_mm_per_s": -0.56, "quadrupole_coupling_mm_per_s": -0.85, "Vzz_1e21_V_per_m2": -11.0, "asymmetry": 0.33, "Vzz_axis": "along c"}, "Ru2": {"isomer_shift_mm_per_s": -0.52, "quadrupole_coupling_mm_per_s": 0.44, "Vzz_1e21_V_per_m2": 5.68, "asymmetry": 0.92, "Vzz_axis": "towards a neighbouring Ga"}}, "mean_isomer_shift_mm_per_s": -0.53}, "structure": {"cell": {"a": 9.257, "b": 12.126, "c": 5.58, "beta": 99.69}, "sites": [["Mg", "8f", 0.1212, 0.2294, 0.1093], ["Ru", "4e", 0, 0.4754, 0.25], ["Ru", "8f", 0.1525, 0.1455, 0.6128], ["Ga", "4e", 0, 0.0163, 0.25], ["Ga", "8f", 0.1154, 0.3472, 0.6], ["Ga", "8f", 0.2269, 0.4637, 0.0353]], "relaxed_in": "r²SCAN", "starting_structure": "a calculated one from the Alexandria database"}, "ground_state": {"method": "r²SCAN", "program": "dft", "energy_above_hull_meV_per_atom": 79, "magnetic_order": "none"}, "notes_on_the_results": {"notes": ["By Löwdin's projections, Ru1's d orbitals hold 7.57 electrons, and dxy + dx²−y² − (dxz + dyz)/2 − dz² is +0.03, with z along the axis of Vzz; Ru2's d orbitals hold 7.71 electrons, and dxy + dx²−y² − (dxz + dyz)/2 − dz² is +0.07, with z along the axis of Vzz. These counts move charge from anions to cations, so they compare only between sites with like neighbours, and to about 0.03 electron. A positive imbalance makes Vzz more positive, but uneven p orbitals, which aren't counted, often outweigh it."]}, "run_times": {"this_property": ["r²SCAN single point with electric field gradients, 2 runs (20 atoms): 43 s (324 k-points) and 1.9 min (648 k-points) on 16 vCPUs (Intel Xeon).", "r²SCAN single point (20 atoms, 324 k-points): 54 s on 16 vCPUs (Intel Xeon).", "Together these used 57 vCPU-minutes."]}}